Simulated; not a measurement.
{"formula": "Sr2CuO3", "space_group": "Immm", "property": "a calculation that gave no result", "of": {"calculation": "a search for hops in a learned potential", "settings": {"ion": "O", "by": "interstitial"}}, "method": {"name": "a search for hops in a learned potential, for the crystal as relaxed in r²SCAN", "program": "UPET 0.3.1, and the DFT code"}, "notes": ["The remaining notes are on the crystal's structure and ground state.", "r²SCAN can choose the wrong magnetic order, or give one to a crystal that really has none."], "caution": "Some of these results are doubtful; see the notes after them.", "structure": {"cell": {"a": 3.51, "b": 3.915, "c": 12.64}, "sites": [["Sr", "4i", 0, 0, 0.3528], ["Cu", "2a", 0, 0, 0], ["O", "2d", 0.5, 0, 0.5], ["O", "4i", 0, 0, 0.1544]], "relaxed_in": "r²SCAN", "starting_structure": "a measured one from the Crystallography Open Database"}, "ground_state": {"method": "r²SCAN", "program": "dft", "energy_above_hull_meV_per_atom": 0, "magnetic_order": "antiferromagnetic"}, "notes_on_the_results": {"notes": ["No barrier is given for interstitial O, since the search in the learned potential failed to reach the saddle of a hop that may decide the barrier. So DFT had no sound path to calculate. The search ran in the learned potential PET-OMat, in a supercell of 96 atoms that repeats every 10.5 Å, with the crystal's lattice held. The interstitial and its saddles were then relaxed again in a cell of 288 atoms (15.7 Å), whose energies are given. The potential has no notion of charge. The interstitial is at (0.00, 0.50, 0.50), with 2 Cu at 1.91 Å and 4 Sr at 2.55 Å. Energies are counted from the interstitial's lowest form. The lowest hops are one in which 2 atoms move together, by 2.63 and 2.63 Å, with its saddle at 1.75 eV; another in which 2 atoms move together, by 2.63 and 2.63 Å, at 1.79 eV; one in which 2 atoms move together, by 2.62 and 2.62 Å, at 2.35 eV in the smaller cell. A saddle that is given only for the smaller cell couldn't be followed into the larger. Of 11 candidate hops, 3 were followed to a saddle. As the potential relaxes them, without DFT, the hops that it followed to a saddle cross the crystal along a at 1.75 eV, which is at best an upper limit. That figure doesn't count as a value. Halfway along, and roughly relaxed by the potential in the smaller cell, one hop whose saddle wasn't reached lies at 2.34 eV. The search broke down there, so that is no result. Its band had its highest image at 14.43 eV when given up, which is no result either. Every barrier, place, length and energy here, but the perfect crystal's, comes from structures that the learned potential relaxed and DFT didn't. Fixed settings of the search for hops, unless a run says otherwise: BFGS relaxes the defect's forms to 0.015 eV/Å or for 150 steps, whichever comes first. A band starts with 5 to 9 images between its ends, and has springs of 1 eV/Å² and the improved tangent. FIRE moves it to 0.3 eV/Å or for 25 steps, and then, with its top image climbing and looser limits for the others, to 0.04 eV/Å or for 80 steps. A band that passes a resting place is split there. A top image that hasn't settled is then moved on its own, by BFGS. A hop is given up if its ends relax to other places, if over 0.12 eV/Å is left on its top image, or if an atom jumps over 2.2 Å between images. In a larger cell BFGS relaxes each form and saddle to 0.01 eV/Å or for 110 steps, with a saddle kept from moving along its band. Any band still running 120 minutes into the search is stopped, and so is any relaxation at 180 minutes. Within one search, any second potential only recalculates the energies, with no atom moved, and its figures aren't given here.", "In hindsight, the atoms don't move in step in the hop whose moves are 2.63 and 2.63 Å, though they're said to move together. At the top of its path, at least one of them has under a third of the fastest one's pace, for the length of its move.", "The remaining notes are on the crystal's structure and ground state.", "Without a U, the gap in r²SCAN of a compound with moments on an open d shell can be several times too narrow."]}, "run_times": {"this_calculation": ["The learned potential PET-OMat, relaxations and nudged elastic bands for an interstitial's hops (97 atoms, at least 3 paths, minima and saddles relaxed again with 289 atoms): 78 min on 16 vCPUs (AMD EPYC)."]}}